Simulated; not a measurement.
{"formula": "MoCoGa", "space_group": "F-43m", "property": "refractive index and optical absorption", "method": {"name": "r²SCAN by independent particles, moved to HSE06's gap, without excitons, local fields, phonons or spin–orbit coupling", "program": "dft"}, "notes": ["Optical spectrum by independent particles, in the DFT code with r²SCAN, without excitons, local fields, phonons or spin–orbit coupling. Every transition is moved up by 0.16 eV, which makes the least direct gap 0.30 eV, as in HSE06. That is also its band gap.", "The remaining notes are on the crystal's structure and ground state.", "r²SCAN puts the magnetic metals Cr, Fe and Co too low in energy beside many of their compounds, so one that has been made can seem unstable, most of all where that element is among its competing phases.", "In an intermetallic compound, boride, carbide or silicide of a transition metal, the gap in r²SCAN can be too wide as well as too narrow."], "caution": "Some of these results are doubtful; see the notes after them.", "structure": {"cell": {"a": 5.581}, "sites": [["Mo", "4a", 0, 0, 0], ["Co", "4c", 0.25, 0.25, 0.25], ["Ga", "4b", 0.5, 0.5, 0.5]], "relaxed_in": "r²SCAN", "starting_structure": "a calculated one from the Alexandria database"}, "values": {"refractive_index_at_589_nm": null, "onset_of_direct_absorption_at_1_per_μm_eV": null}, "ground_state": {"method": "r²SCAN", "program": "dft", "energy_above_hull_meV_per_atom": 86, "magnetic_order": "none"}, "notes_on_the_results": {"notes": ["The unshifted direct gap is under 0.15 eV. The dipoles grow as one over that gap, and a shift doesn't shrink them, so the absorption near the edge can be far too high. So none of the figures in these notes is given as a value.", "The transition across r²SCAN's least direct gap, at X, is allowed: its Kane energy 2|p|²/m is 5.00 eV, as a mean over polarisations. That is summed over the 2 transitions within about 0.03 eV of the lowest.", "Averaged over polarisations, absorption reaches 1 per μm (10⁴ cm⁻¹) at 0.30 eV, which is at the band gap of 0.30 eV, and 10 per μm at 1.01 eV. At 589 nm (2.10 eV) it is 127 per μm.", "Up to 7 eV, the mean ε₂, smoothed by 0.1 eV, has peaks of 74 at 2.1 eV and 19 at 4.2 eV.", "With the ions held, the mean permittivity is 40.02 in the static limit, for a long-wave index of 6.33. At 589 nm the refractive index is 6.57. That photon's energy lies above the direct gap, so the index there is the real part of a complex one, and can change fast with the wavelength. The index doesn't rise from 656 nm to 486, where it is 8.49 and 4.22, so it has no Abbe number.", "Sunlight (AM1.5G) offers 69.0 mA/cm² above the band gap of 0.30 eV, of which a film 500 nm thick on a mirror, with no reflection at its front, absorbs 68.7. With only the radiative loss of a perfect absorber with that gap, the film's efficiency would be 5.0%.", "The shift exceeds the gap that it corrects, so the strength of the absorption near the edge is uncertain."], "on_the_method": {"known_error": "Our tests don't cover a spectrum that fails its checks."}}, "run_times": {"this_property": ["HSE06 single point with band energies, 4 runs (3 atoms, 7×7×7 k-mesh): from 7 s (bands at 2 k-points) to 13 s (bands at 3 k-points) on 16 vCPUs (Intel Xeon), summing to 41 s.", "r²SCAN single point with independent-particle optics (3 atoms, 9×9×9 k-mesh, 43 bands, k·p interpolation between the k-points): 23 s on 4 vCPUs (Intel Xeon).", "r²SCAN single point with independent-particle optics (3 atoms, 9×9×9 k-mesh, 1 k-point for the optics, 15 empty bands): 11 s on 4 vCPUs (Intel Xeon).", "Together these used 13 vCPU-minutes."]}}